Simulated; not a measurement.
{"formula": "HfNi4P2", "space_group": "P4_2/mnm", "property": "shifts of the vibrations at Γ with pressure", "method": {"name": "harmonic modes at Γ, from force constants by perturbation theory in r²SCAN, in cells with 2% less and more volume, with the shape and atoms relaxed", "program": "The DFT code, with our own scripts for the modes and their slopes", "known_error": "In our only test on a metal, Sb, the slope was nearly twice the measured one, while in 14 insulators without moments, half of 62 measured slopes, all under 10 cm⁻¹ per GPa, were met within 0.4."}, "notes": ["A Grüneisen parameter is −d ln ν/d ln V, and a slope is that times the frequency over the bulk modulus, both at zero pressure and 0 K.", "In our tests, two codes' Grüneisen parameters differed by up to 0.15 for lines above 170 cm⁻¹, and mostly by up to 0.4 for those from 90 to 150, and none under 90 was compared. For a line near 90 cm⁻¹ that pressure softens fast, they were −5.9 and −4.4.", "In our tests on 20 non-magnetic metals in r²SCAN, 1.5 times the k-points along each axis changed the highest line's Grüneisen parameter by 3% or less in 18, and by 10 and 14% in the other two.", "The k-points can move a metal's low modes far: in our tests a denser mesh raised one by half in one metal, and made a large imaginary one real in another.", "The values leave out spin–orbit coupling."], "caution": "Some of these results are doubtful; see the notes after them.", "values": {"highest_mode_slope_cm-1_per_GPa": 2.9, "highest_mode_gruneisen_parameter": 1.59, "least_gruneisen_parameter_of_modes_from_50_cm-1": 1.59, "modes": [{"frequency_cm-1": 101, "symmetry": "B1u", "allowed_in": "neither Raman nor infrared", "gruneisen_parameter": 2.5, "slope_cm-1_per_GPa": 1.2, "kinetic_energy_and_motion": "Hf 99%"}, {"frequency_cm-1": 106, "symmetry": "Eu", "allowed_in": "infrared", "gruneisen_parameter": 3.3, "slope_cm-1_per_GPa": 1.6, "kinetic_energy_and_motion": "Hf 86%"}, {"frequency_cm-1": 123, "symmetry": "A1u", "allowed_in": "neither Raman nor infrared", "gruneisen_parameter": 3.2, "slope_cm-1_per_GPa": 1.8, "kinetic_energy_and_motion": "Ni 100%"}, {"frequency_cm-1": 123, "symmetry": "Eu", "allowed_in": "infrared", "gruneisen_parameter": 2.0, "slope_cm-1_per_GPa": 1.2, "kinetic_energy_and_motion": "Hf 59%, Ni 37%"}, {"frequency_cm-1": 127, "symmetry": "A2u", "allowed_in": "infrared", "gruneisen_parameter": 2.6, "slope_cm-1_per_GPa": 1.6, "kinetic_energy_and_motion": "Hf 62%, Ni 33%"}, {"frequency_cm-1": 134, "symmetry": "A1g", "allowed_in": "Raman", "gruneisen_parameter": 2.4, "slope_cm-1_per_GPa": 1.5, "kinetic_energy_and_motion": "Ni 88%"}, {"frequency_cm-1": 135, "symmetry": "B1g", "allowed_in": "Raman", "gruneisen_parameter": 2.6, "slope_cm-1_per_GPa": 1.7, "kinetic_energy_and_motion": "Ni 84%, P 16%"}, {"frequency_cm-1": 140, "symmetry": "A2g", "allowed_in": "neither Raman nor infrared", "gruneisen_parameter": 2.5, "slope_cm-1_per_GPa": 1.6, "kinetic_energy_and_motion": "Ni 97%"}, {"frequency_cm-1": 159, "symmetry": "B1g", "allowed_in": "Raman", "gruneisen_parameter": 2.2, "slope_cm-1_per_GPa": 1.6, "kinetic_energy_and_motion": "Ni 87%"}, {"frequency_cm-1": 163, "symmetry": "Eg", "allowed_in": "Raman", "gruneisen_parameter": 2.0, "slope_cm-1_per_GPa": 1.6, "kinetic_energy_and_motion": "Ni 80%, P 20%"}, {"frequency_cm-1": 166, "symmetry": "Eu", "allowed_in": "infrared", "gruneisen_parameter": 2.0, "slope_cm-1_per_GPa": 1.5, "kinetic_energy_and_motion": "Ni 83%"}, {"frequency_cm-1": 181, "symmetry": "B2g", "allowed_in": "Raman", "gruneisen_parameter": 2.71, "slope_cm-1_per_GPa": 2.3, "kinetic_energy_and_motion": "Ni 85%, P 15%"}, {"frequency_cm-1": 197, "symmetry": "Eg", "allowed_in": "Raman", "gruneisen_parameter": 2.63, "slope_cm-1_per_GPa": 2.4, "kinetic_energy_and_motion": "Ni 100%"}, {"frequency_cm-1": 201, "symmetry": "B1u", "allowed_in": "neither Raman nor infrared", "gruneisen_parameter": 2.24, "slope_cm-1_per_GPa": 2.1, "kinetic_energy_and_motion": "Ni 76%, P 24%"}, {"frequency_cm-1": 210, "symmetry": "Eu", "allowed_in": "infrared", "gruneisen_parameter": 2.24, "slope_cm-1_per_GPa": 2.2, "kinetic_energy_and_motion": "Ni 96%"}, {"frequency_cm-1": 216, "symmetry": "A2g", "allowed_in": "neither Raman nor infrared", "gruneisen_parameter": 2.82, "slope_cm-1_per_GPa": 2.8, "kinetic_energy_and_motion": "Ni 100%"}, {"frequency_cm-1": 233, "symmetry": "B2u", "allowed_in": "neither Raman nor infrared", "gruneisen_parameter": 2.86, "slope_cm-1_per_GPa": 3.1, "kinetic_energy_and_motion": "Ni 100%"}, {"frequency_cm-1": 255, "symmetry": "Eu", "allowed_in": "infrared", "gruneisen_parameter": 1.83, "slope_cm-1_per_GPa": 2.2, "kinetic_energy_and_motion": "Ni 83%, P 16%"}, {"frequency_cm-1": 277, "symmetry": "A1g", "allowed_in": "Raman", "gruneisen_parameter": 1.95, "slope_cm-1_per_GPa": 2.5, "kinetic_energy_and_motion": "Ni 54%, P 46%"}, {"frequency_cm-1": 300, "symmetry": "B2g", "allowed_in": "Raman", "gruneisen_parameter": 2.11, "slope_cm-1_per_GPa": 3.0, "kinetic_energy_and_motion": "Ni 99%"}, {"frequency_cm-1": 312, "symmetry": "B2g", "allowed_in": "Raman", "gruneisen_parameter": 1.68, "slope_cm-1_per_GPa": 2.4, "kinetic_energy_and_motion": "P 84%, Ni 16%"}, {"frequency_cm-1": 333, "symmetry": "Eu", "allowed_in": "infrared", "gruneisen_parameter": 1.61, "slope_cm-1_per_GPa": 2.5, "kinetic_energy_and_motion": "P 76%, Ni 21%"}, {"frequency_cm-1": 335, "symmetry": "A1g", "allowed_in": "Raman", "gruneisen_parameter": 1.92, "slope_cm-1_per_GPa": 3.0, "kinetic_energy_and_motion": "Ni 58%, P 42%; stretches Ni–P"}, {"frequency_cm-1": 375, "symmetry": "A2u", "allowed_in": "infrared", "gruneisen_parameter": 2.05, "slope_cm-1_per_GPa": 3.6, "kinetic_energy_and_motion": "P 82%, Ni 18%; stretches Ni–P"}, {"frequency_cm-1": 381, "symmetry": "Eg", "allowed_in": "Raman", "gruneisen_parameter": 2.07, "slope_cm-1_per_GPa": 3.7, "kinetic_energy_and_motion": "P 80%, Ni 20%; stretches Ni–P"}, {"frequency_cm-1": 390, "symmetry": "B1g", "allowed_in": "Raman", "gruneisen_parameter": 1.86, "slope_cm-1_per_GPa": 3.4, "kinetic_energy_and_motion": "P 71%, Ni 29%; stretches Ni–P"}, {"frequency_cm-1": 392, "symmetry": "B1u", "allowed_in": "neither Raman nor infrared", "gruneisen_parameter": 2.11, "slope_cm-1_per_GPa": 3.9, "kinetic_energy_and_motion": "P 76%, Ni 24%; stretches Ni–P"}, {"frequency_cm-1": 392, "symmetry": "Eu", "allowed_in": "infrared", "gruneisen_parameter": 1.73, "slope_cm-1_per_GPa": 3.2, "kinetic_energy_and_motion": "P 82%, Ni 18%; stretches Ni–P"}, {"frequency_cm-1": 396, "symmetry": "A2g", "allowed_in": "neither Raman nor infrared", "gruneisen_parameter": 1.59, "slope_cm-1_per_GPa": 2.9, "kinetic_energy_and_motion": "P 97%; stretches Ni–P"}], "bulk_modulus_GPa": 215, "percent_change_of_axes_for_1_percent_of_volume": {"a": 0.38, "c": 0.25}}, "structure": {"cell": {"a": 6.874, "c": 3.53}, "sites": [["Hf", "2a", 0, 0, 0], ["Ni", "8i", 0.1672, 0.5833, 0], ["P", "4f", 0.2805, 0.2805, 0]], "relaxed_in": "r²SCAN", "starting_structure": "a calculated one from the Materials Project"}, "ground_state": {"method": "r²SCAN", "program": "dft", "energy_above_hull_meV_per_atom": 0, "magnetic_order": "none"}, "notes_on_the_results": {"notes": ["If it's really a metal, free electrons largely hide the infrared lines.", "A separate calculation of its harmonic spectrum, by frozen waves, found no imaginary mode at its own wavevectors."]}, "run_times": {"this_property": ["r²SCAN relaxation in a fixed cell, 5 runs (14 atoms, 504 k-points): from 11 s (1 step) to 22 s (4 steps) on 16 vCPUs (AMD EPYC), summing to 81 s.", "r²SCAN DFPT Γ-point phonons with their ground state, 3 runs (14 atoms, 504 k-points): 33 to 42 min each on 16 vCPUs, summing to 1.9 h.", "Together these used 31 vCPU-hours."]}}